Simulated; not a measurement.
{"formula": "MoCo2Ir", "space_group": "Cmcm", "property": "relaxed structure and formation energy", "method": {"name": "r²SCAN", "program": "dft", "known_error": "On magnetic metals in our tests, it missed measured formation enthalpies by 0.08 eV per atom and volumes by 2% on average. Its competing phases and elements may have used any of our builds. Put on one zero, their energies agreed within 0.13 meV per atom in nine of ten, but about one magnetic run in fifty ended in another state."}, "notes": ["A learned potential took the relaxation's first steps, and DFT finished it. No distortion of lower symmetry was looked for, except any that an order of spins or orbitals brings, so the crystal may be unstable against one.", "The values with spin–orbit coupling rest on a further run, with no atom moved and the spins started along c. All the others leave it out.", "The hull is built from a list of measured and predicted phases of these elements, in the same method. Most of those were relaxed by a learned potential and then loosely by DFT, which in a few left the potential's cell as it was.", "In our tests the cohesive energies of 22 transition metals missed by 0.4 eV per atom on average, and a compound carries its elements' errors in proportion.", "The states at the Fermi level are averaged over about 0.1 eV.", "The formation energy is relative to bcc Mo, ferromagnetic fcc Co (lower in r²SCAN than its usual form) and fcc Ir.", "Our list of phases has no other structure of this formula, so none was compared.", "r²SCAN puts the magnetic metals Cr, Fe and Co too low in energy beside many of their compounds, so one that has been made can seem unstable, most of all where that element is among its competing phases. In our tests, the formation energies of CoSb, Co₂P, Zr₂Co, HfCo₂, FeGe, FeSi and Cr₃Si lay about 0.1 to 0.2 eV per atom above measured ones, but those of Pt's alloys with Cr or Fe (CrPt₃, FePt, FePt₃ and Fe₃Pt) lay about as far below.", "r²SCAN can give a metal moments that are too large, or that the real one lacks, and can choose the wrong order."], "values": {"formation_energy_eV_per_atom": -0.086, "energy_above_hull_meV_per_atom": 84, "cohesive_energy_eV_per_atom": 5.64, "band_gap_eV": 0.0, "states_at_fermi_level_per_eV_per_atom": 0.5, "unenhanced_sommerfeld_coefficient_mJ_per_K2_per_mol_of_atoms": 1.17, "density_g_per_cm3": 13.38, "volume_Å3_per_atom": 12.6, "magnetic_order": "antiferromagnetic", "kind_of_order_is_decided_in_this_method": true, "net_moment_μB_per_formula_unit": 0.0, "formation_energy_with_spin_orbit_eV_per_atom": -0.088, "band_gap_with_spin_orbit_eV": 0.0, "states_at_fermi_level_with_spin_orbit_per_eV_per_atom": 0.5, "dimensions_of_bonding": 3, "is_polar": false, "nearest_neighbours_Å": {"Mo–Co": 2.53, "Co–Ir": 2.55}, "neighbours": {"Mo": "8 Co (2 at 2.53, 4 at 2.59 and 2 at 2.68 Å) and 4 Ir (2 at 2.63 and 2 at 2.67 Å) [anticuboctahedron]", "Co": "4 Mo (1 at 2.53, 2 at 2.59 and 1 at 2.68 Å), 4 Co (2 at 2.54, 1 at 2.62 and 1 at 2.72 Å) and 4 Ir (1 at 2.55, 2 at 2.62 and 1 at 2.67 Å) [anticuboctahedron]", "Ir": "8 Co (2 at 2.55, 4 at 2.62 and 2 at 2.67 Å) and 4 Mo (2 at 2.63 and 2 at 2.67 Å) [anticuboctahedron]"}, "shortest_distances_of_other_pairs_Å": {"Ir–Ir": 3.59, "Mo–Mo": 3.61}, "lowest_mixture_of_other_formulas": [{"formula": "MoIr", "space_group": "Pmma", "share_of_atoms": 0.5, "formation_energy_eV_per_atom": -0.34, "structure_is_from": "the Materials Project"}, {"formula": "Co", "share_of_atoms": 0.5}], "energy_above_that_mixture_meV_per_atom": 84}, "structure": {"cell": {"a": 5.336, "b": 8.961, "c": 4.216}, "sites": [["Mo", "4c", 0, 0.1633, 0.25], ["Co", "8g", 0.2454, 0.9212, 0.25], ["Ir", "4c", 0, 0.6621, 0.25]], "relaxed_in": "r²SCAN", "before_relaxation": {"source": "a calculated one from the Open Quantum Materials Database", "space_group": "Cmcm", "cell": {"a": 5.325, "b": 9.035, "c": 4.188}, "sites": [["Mo", "4c", 0, 0.1619, 0.25], ["Co", "8g", 0.2487, 0.9204, 0.25], ["Ir", "4c", 0, 0.6611, 0.25]]}}, "run_times": {"relaxation_and_ground_state": ["The learned potential PET-OMat, first guess at the structure, which DFT may not use (8 atoms): 14 s on 4 vCPUs (Intel Xeon).", "r²SCAN single point, 7 runs (8 atoms): from 11 s (90 k-points, spin-polarised) to 28 s (504 k-points, spin-polarised, light settings) on 4 vCPUs (AMD EPYC), summing to 2.2 min.", "r²SCAN single point, 13 runs (spin-polarised): from 12 s (8 atoms, 864 k-points) to 33 s (8 atoms, 504 k-points, light settings) on 16 vCPUs (AMD EPYC), summing to 4.1 min.", "r²SCAN relaxation, 6 runs (spin-polarised): from 15 s (8 atoms, 360 k-points, 6 steps) to 27 s (16 atoms, 180 k-points, 6 steps) on 16 vCPUs (AMD EPYC), summing to 2.0 min.", "r²SCAN single point with band energies (16 atoms, 432 k-points, bands at 210 k-points, spin-polarised): 30 s on 16 vCPUs (AMD EPYC).", "r²SCAN single point with density of states (16 atoms, 108 k-points, 864-point k-mesh for the density of states, spin-polarised): 19 s on 16 vCPUs (AMD EPYC).", "r²SCAN+SOC single point with density of states (16 atoms, 108 k-points, 864-point k-mesh for the density of states): 91 s on 16 vCPUs (AMD EPYC).", "Together these used 2.4 vCPU-hours."]}}